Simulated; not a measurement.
{"series": "Ions by the loss of OH from MF2(OH), in the gas", "what_changes": "the central atom, M", "about": "These values are gathered from the members' own records, and the series may have further members that aren't given here. A pair of members is compared in the methods that have both. The methods disagree on it if two put it in opposite orders, each by more than any stated margin, and it's otherwise too close to tell if one is within that margin. Signs are counted likewise. A percentage is null where the mean size is within the margin. Agreement between methods doesn't show that they're right.", "quantities": [{"quantity": "the threshold at 0 K of dissociative attachment, with the electron on what is lost, in eV", "methods_and_checks": ["A threshold is the least energy that an electron has to bring for the parts at rest, with no barrier or resonance calculated, and a negative one means that the step gives out energy. Single points in PySCF, in a triple-zeta basis with diffuse functions (quadruple zeta for CCSD(T)), on ωB97X-D3(BJ) structures, with a shared spin–orbit shift and, unless the value is vertical, zero-point energy. A member may never have been made. Each ion has the lowest form that any start reached. Other isomers weren't searched for, and may lie lower. Thresholds of attachment aren't checked against measurements."], "members": [{"member": "e⁻ + TiF2(OH) → TiF2 + OH⁻", "ωB97M-V": 3.42, "PBE0-D3(BJ)": 3.47, "r²SCAN-D4": 3.58, "B2GP-PLYP-D3(BJ)": 3.44, "CCSD(T)": 3.58}, {"member": "e⁻ + ZrF2(OH) → ZrF2 + OH⁻", "note": "The singlet of ZrF2 lies too close to its triplet to be sure of its spin.", "ωB97M-V": 4.05, "PBE0-D3(BJ)": 4.02, "r²SCAN-D4": 4.01, "B2GP-PLYP-D3(BJ)": 4.05, "CCSD(T)": 4.04}, {"member": "e⁻ + HfF2(OH) → HfF2 + OH⁻", "ωB97M-V": 3.72, "PBE0-D3(BJ)": 4.02, "r²SCAN-D4": 4.09, "B2GP-PLYP-D3(BJ)": 3.83, "CCSD(T)": 3.63}, {"member": "e⁻ + TaF2(OH) → TaF2 + OH⁻", "note": "The methods disagree on the spin of TaF2: the doublet is lower in ωB97M-V, by up to 0.05 eV. The relaxed TaF2 is taken as the quartet in every method.", "ωB97M-V": 3.99, "PBE0-D3(BJ)": 3.74, "r²SCAN-D4": 3.75, "B2GP-PLYP-D3(BJ)": 3.9, "CCSD(T)": 3.82}, {"member": "e⁻ + MoF2(OH) → MoF2 + OH⁻", "ωB97M-V": 2.72, "PBE0-D3(BJ)": 2.77, "r²SCAN-D4": 2.79, "B2GP-PLYP-D3(BJ)": 2.72, "CCSD(T)": 2.67}, {"member": "e⁻ + WF2(OH) → WF2 + OH⁻", "note": "The methods disagree on the spin of WF2: the singlet is lower in r²SCAN-D4, by up to 0.13 eV. The relaxed WF2 is taken as the triplet in every method. The methods disagree on the spin of WF2: the quintet is lower in r²SCAN-D4, by up to 0.09 eV. The relaxed WF2 is taken as the triplet in every method. Its own record has more doubts.", "ωB97M-V": 2.46, "PBE0-D3(BJ)": 2.94, "r²SCAN-D4": 3.13, "B2GP-PLYP-D3(BJ)": 2.58, "CCSD(T)": 2.51}, {"member": "e⁻ + RuF2(OH) → RuF2 + OH⁻", "ωB97M-V": 0.71, "PBE0-D3(BJ)": 0.85, "r²SCAN-D4": 1.06, "B2GP-PLYP-D3(BJ)": 0.66, "CCSD(T)": 0.62}, {"member": "e⁻ + CoF2(OH) → CoF2 + OH⁻", "ωB97M-V": 0.3, "PBE0-D3(BJ)": 0.54, "r²SCAN-D4": 1.11, "B2GP-PLYP-D3(BJ)": 0.15, "CCSD(T)": 0.46}, {"member": "e⁻ + RhF2(OH) → RhF2 + OH⁻", "ωB97M-V": 0.11, "PBE0-D3(BJ)": 0.41, "r²SCAN-D4": 0.88, "B2GP-PLYP-D3(BJ)": 0.27, "CCSD(T)": 0.27}, {"member": "e⁻ + IrF2(OH) → IrF2 + OH⁻", "ωB97M-V": 0.73, "PBE0-D3(BJ)": 1.01, "r²SCAN-D4": 1.46, "B2GP-PLYP-D3(BJ)": 0.86, "CCSD(T)": 0.83}, {"member": "e⁻ + BF2(OH) → BF2 + OH⁻", "ωB97M-V": 4.77, "PBE0-D3(BJ)": 4.69, "r²SCAN-D4": 4.57, "B2GP-PLYP-D3(BJ)": 4.64, "CCSD(T)": 4.67}, {"member": "e⁻ + GaF2(OH) → GaF2 + OH⁻", "ωB97M-V": 2.47, "PBE0-D3(BJ)": 2.48, "r²SCAN-D4": 2.45, "B2GP-PLYP-D3(BJ)": 2.51, "CCSD(T)": 2.58}, {"member": "e⁻ + InF2(OH) → InF2 + OH⁻", "ωB97M-V": 1.69, "PBE0-D3(BJ)": 1.66, "r²SCAN-D4": 1.63, "B2GP-PLYP-D3(BJ)": 1.64, "CCSD(T)": 1.72}, {"member": "e⁻ + SiF2(OH) → SiF2 + OH⁻", "ωB97M-V": 1.49, "PBE0-D3(BJ)": 1.87, "r²SCAN-D4": 2.02, "B2GP-PLYP-D3(BJ)": 1.69, "CCSD(T)": 1.62}, {"member": "e⁻ + GeF2(OH) → GeF2 + OH⁻", "ωB97M-V": 0.13, "PBE0-D3(BJ)": 0.36, "r²SCAN-D4": 0.44, "B2GP-PLYP-D3(BJ)": 0.19, "CCSD(T)": 0.16}, {"member": "e⁻ + SnF2(OH) → SnF2 + OH⁻", "ωB97M-V": -0.13, "PBE0-D3(BJ)": 0.01, "r²SCAN-D4": 0.1, "B2GP-PLYP-D3(BJ)": -0.23, "CCSD(T)": -0.2}], "agreement": {"margin": 0.05, "all methods": {"on_each_member's_sign": {"agree": 15, "disagree": 1}, "on_each_pair's_order": {"agree": 109, "disagree": 6, "too_close_to_tell": 5}}, "PBE0-D3(BJ) against ωB97M-V": {"on_each_member's_sign": {"agree": 15, "disagree": 0, "too_close_to_tell": 1}, "on_each_pair's_order": {"agree": 113, "disagree": 3, "too_close_to_tell": 4}, "mean_difference": 0.138, "mean_absolute_difference_as_percent_of_the_mean_size": 9.1, "mean_absolute_difference_in_changes_between_members_as_percent_of_their_mean_size": 11.7}, "r²SCAN-D4 against ωB97M-V": {"on_each_member's_sign": {"agree": 15, "disagree": 1}, "on_each_pair's_order": {"agree": 112, "disagree": 4, "too_close_to_tell": 4}, "mean_difference": 0.278, "mean_absolute_difference_as_percent_of_the_mean_size": 16.9, "mean_absolute_difference_in_changes_between_members_as_percent_of_their_mean_size": 21.4}, "B2GP-PLYP-D3(BJ) against ωB97M-V": {"on_each_member's_sign": {"agree": 16, "disagree": 0}, "on_each_pair's_order": {"agree": 114, "disagree": 1, "too_close_to_tell": 5}, "mean_difference": 0.0169, "mean_absolute_difference_as_percent_of_the_mean_size": 4.3, "mean_absolute_difference_in_changes_between_members_as_percent_of_their_mean_size": 6.6}, "CCSD(T) against ωB97M-V": {"on_each_member's_sign": {"agree": 16, "disagree": 0}, "on_each_pair's_order": {"agree": 116, "disagree": 0, "too_close_to_tell": 4}, "mean_difference": 0.0219, "mean_absolute_difference_as_percent_of_the_mean_size": 4.6, "mean_absolute_difference_in_changes_between_members_as_percent_of_their_mean_size": 6.6}}}, {"quantity": "the threshold at 0 K of dissociative ionisation, in eV", "methods_and_checks": ["A threshold is the least energy that an electron has to bring for the parts at rest, with no barrier or resonance calculated, and a negative one means that the step gives out energy. Single points in PySCF, in a triple-zeta basis with diffuse functions (quadruple zeta for CCSD(T)), on ωB97X-D3(BJ) structures, with a shared spin–orbit shift and, unless the value is vertical, zero-point energy. A member may never have been made. Each ion has the lowest form that any start reached. Other isomers weren't searched for, and may lie lower. The check that follows covers only the members that are marked as within it. On 16 measured thresholds of dissociative ionisation (of halomethanes, three hydrides and three carbonyls), ωB97M-V is off by a mean of 0.25 eV (2.1%), which passes the limit of 3% that was set beforehand, as do its trends."], "members": [{"member": "e⁻ + TiF2(OH) → TiF2⁺ + OH + 2 e⁻", "ωB97M-V": 12.97, "PBE0-D3(BJ)": 12.94, "r²SCAN-D4": 13.06, "B2GP-PLYP-D3(BJ)": 13.07, "CCSD(T)": 13.23}, {"member": "e⁻ + HfF2(OH) → HfF2⁺ + OH + 2 e⁻", "ωB97M-V": 13.21, "PBE0-D3(BJ)": 13.12, "r²SCAN-D4": 13.19, "B2GP-PLYP-D3(BJ)": 13.25, "CCSD(T)": 13.27}, {"member": "e⁻ + TaF2(OH) → TaF2⁺ + OH + 2 e⁻", "ωB97M-V": 13.68, "PBE0-D3(BJ)": 13.42, "r²SCAN-D4": 13.39, "B2GP-PLYP-D3(BJ)": 13.67, "CCSD(T)": 13.71}, {"member": "e⁻ + MoF2(OH) → MoF2⁺ + OH + 2 e⁻", "ωB97M-V": 13.09, "PBE0-D3(BJ)": 13.12, "r²SCAN-D4": 13.29, "B2GP-PLYP-D3(BJ)": 13.21, "CCSD(T)": 13.29}, {"member": "e⁻ + WF2(OH) → WF2⁺ + OH + 2 e⁻", "note": "The doublet of WF2(OH) lies too close to its quartet to be sure of its spin.", "ωB97M-V": 12.92, "PBE0-D3(BJ)": 12.87, "r²SCAN-D4": 12.86, "B2GP-PLYP-D3(BJ)": 12.89, "CCSD(T)": 12.84}, {"member": "e⁻ + RuF2(OH) → RuF2⁺ + OH + 2 e⁻", "ωB97M-V": 12.7, "PBE0-D3(BJ)": 12.73, "r²SCAN-D4": 12.89, "B2GP-PLYP-D3(BJ)": 12.79, "CCSD(T)": 12.89}, {"member": "e⁻ + CoF2(OH) → CoF2⁺ + OH + 2 e⁻", "ωB97M-V": 13.26, "PBE0-D3(BJ)": 13.14, "r²SCAN-D4": 13.24, "B2GP-PLYP-D3(BJ)": 13.23, "CCSD(T)": 13.4}, {"member": "e⁻ + RhF2(OH) → RhF2⁺ + OH + 2 e⁻", "ωB97M-V": 12.6, "PBE0-D3(BJ)": 12.67, "r²SCAN-D4": 12.99, "B2GP-PLYP-D3(BJ)": 12.77, "CCSD(T)": 12.87}, {"member": "e⁻ + IrF2(OH) → IrF2⁺ + OH + 2 e⁻", "ωB97M-V": 13.14, "PBE0-D3(BJ)": 13.05, "r²SCAN-D4": 13.18, "B2GP-PLYP-D3(BJ)": 13.16, "CCSD(T)": 13.13}, {"member": "e⁻ + GaF2(OH) → GaF2⁺ + OH + 2 e⁻", "ωB97M-V": 13.43, "PBE0-D3(BJ)": 13.36, "r²SCAN-D4": 13.45, "B2GP-PLYP-D3(BJ)": 13.48, "CCSD(T)": 13.59}, {"member": "e⁻ + InF2(OH) → InF2⁺ + OH + 2 e⁻", "ωB97M-V": 12.39, "PBE0-D3(BJ)": 12.28, "r²SCAN-D4": 12.33, "B2GP-PLYP-D3(BJ)": 12.43, "CCSD(T)": 12.5}, {"member": "e⁻ + SiF2(OH) → SiF2⁺ + OH + 2 e⁻", "ωB97M-V": 13.98, "PBE0-D3(BJ)": 14.06, "r²SCAN-D4": 14.08, "B2GP-PLYP-D3(BJ)": 14.07, "CCSD(T)": 14.17}, {"member": "e⁻ + GeF2(OH) → GeF2⁺ + OH + 2 e⁻", "ωB97M-V": 13.37, "PBE0-D3(BJ)": 13.36, "r²SCAN-D4": 13.42, "B2GP-PLYP-D3(BJ)": 13.44, "CCSD(T)": 13.53}, {"member": "e⁻ + SnF2(OH) → SnF2⁺ + OH + 2 e⁻", "ωB97M-V": 12.62, "PBE0-D3(BJ)": 12.54, "r²SCAN-D4": 12.6, "B2GP-PLYP-D3(BJ)": 12.64, "CCSD(T)": 12.74}], "agreement": {"margin": 0.05, "all methods": {"on_each_member's_sign": {"agree": 14, "disagree": 0}, "on_each_pair's_order": {"agree": 76, "disagree": 5, "too_close_to_tell": 10}}, "PBE0-D3(BJ) against ωB97M-V": {"on_each_member's_sign": {"agree": 14, "disagree": 0}, "on_each_pair's_order": {"agree": 84, "disagree": 0, "too_close_to_tell": 7}, "mean_difference": -0.05, "mean_absolute_difference_as_percent_of_the_mean_size": 0.6, "mean_absolute_difference_in_changes_between_members_as_percent_of_their_mean_size": 19.5}, "r²SCAN-D4 against ωB97M-V": {"on_each_member's_sign": {"agree": 14, "disagree": 0}, "on_each_pair's_order": {"agree": 78, "disagree": 4, "too_close_to_tell": 9}, "mean_difference": 0.0436, "mean_absolute_difference_as_percent_of_the_mean_size": 0.8, "mean_absolute_difference_in_changes_between_members_as_percent_of_their_mean_size": 33.1}, "B2GP-PLYP-D3(BJ) against ωB97M-V": {"on_each_member's_sign": {"agree": 14, "disagree": 0}, "on_each_pair's_order": {"agree": 83, "disagree": 0, "too_close_to_tell": 8}, "mean_difference": 0.0529, "mean_absolute_difference_as_percent_of_the_mean_size": 0.5, "mean_absolute_difference_in_changes_between_members_as_percent_of_their_mean_size": 13.1}, "CCSD(T) against ωB97M-V": {"on_each_member's_sign": {"agree": 14, "disagree": 0}, "on_each_pair's_order": {"agree": 81, "disagree": 1, "too_close_to_tell": 9}, "mean_difference": 0.129, "mean_absolute_difference_as_percent_of_the_mean_size": 1.1, "mean_absolute_difference_in_changes_between_members_as_percent_of_their_mean_size": 22.3}}}, {"quantity": "the threshold at 0 K of dissociative attachment, with the electron on what remains, in eV", "methods_and_checks": ["A threshold is the least energy that an electron has to bring for the parts at rest, with no barrier or resonance calculated, and a negative one means that the step gives out energy. Single points in PySCF, in a triple-zeta basis with diffuse functions (quadruple zeta for CCSD(T)), on ωB97X-D3(BJ) structures, with a shared spin–orbit shift and, unless the value is vertical, zero-point energy. A member may never have been made. Each ion has the lowest form that any start reached. Other isomers weren't searched for, and may lie lower. Thresholds of attachment aren't checked against measurements."], "members": [{"member": "e⁻ + TiF2(OH) → TiF2⁻ + OH", "ωB97M-V": 4.06, "PBE0-D3(BJ)": 4.21, "r²SCAN-D4": 4.36, "B2GP-PLYP-D3(BJ)": 4.19, "CCSD(T)": 4.25}, {"member": "e⁻ + HfF2(OH) → HfF2⁻ + OH", "ωB97M-V": 4.63, "PBE0-D3(BJ)": 4.68, "r²SCAN-D4": 4.85, "B2GP-PLYP-D3(BJ)": 4.74, "CCSD(T)": 4.64}, {"member": "e⁻ + TaF2(OH) → TaF2⁻ + OH", "note": "The methods disagree on the spin of TaF2⁻: the singlet is lower in r²SCAN-D4, by up to 0.10 eV. The relaxed TaF2⁻ is taken as the triplet in every method.", "ωB97M-V": 4.17, "PBE0-D3(BJ)": 4.11, "r²SCAN-D4": 4.29, "B2GP-PLYP-D3(BJ)": 4.25, "CCSD(T)": 4.14}, {"member": "e⁻ + MoF2(OH) → MoF2⁻ + OH", "note": "The quartet of MoF2⁻ lies too close to its sextet to be sure of its spin.", "ωB97M-V": 3.14, "PBE0-D3(BJ)": 2.96, "r²SCAN-D4": 3.06, "B2GP-PLYP-D3(BJ)": 3.09, "CCSD(T)": 3.02}, {"member": "e⁻ + WF2(OH) → WF2⁻ + OH", "note": "The methods disagree on the spin of WF2⁻: the doublet is lower in r²SCAN-D4, by up to 0.04 eV. The relaxed WF2⁻ is taken as the quartet in every method. The doublet of WF2(OH) lies too close to its quartet to be sure of its spin.", "ωB97M-V": 3.22, "PBE0-D3(BJ)": 3.45, "r²SCAN-D4": 3.66, "B2GP-PLYP-D3(BJ)": 3.36, "CCSD(T)": 3.22}, {"member": "e⁻ + RuF2(OH) → RuF2⁻ + OH", "ωB97M-V": 0.39, "PBE0-D3(BJ)": 0.6, "r²SCAN-D4": 0.8, "B2GP-PLYP-D3(BJ)": 0.4, "CCSD(T)": 0.39}, {"member": "e⁻ + CoF2(OH) → CoF2⁻ + OH", "note": "In the reference determinant of CCSD(T), CoF2⁻ is a mixture of spins (⟨S²⟩ is 2.35, against 2.00 for a pure triplet), which makes CCSD(T) and B2GP-PLYP-D3(BJ) less sure.", "ωB97M-V": 0.06, "PBE0-D3(BJ)": 0.29, "r²SCAN-D4": 0.62, "B2GP-PLYP-D3(BJ)": 0.22, "CCSD(T)": 0.35}, {"member": "e⁻ + RhF2(OH) → RhF2⁻ + OH", "ωB97M-V": -0.69, "PBE0-D3(BJ)": -0.44, "r²SCAN-D4": -0.07, "B2GP-PLYP-D3(BJ)": -0.63, "CCSD(T)": -0.62}, {"member": "e⁻ + IrF2(OH) → IrF2⁻ + OH", "ωB97M-V": -0.06, "PBE0-D3(BJ)": 0.04, "r²SCAN-D4": 0.27, "B2GP-PLYP-D3(BJ)": -0.12, "CCSD(T)": -0.17}, {"member": "e⁻ + GaF2(OH) → GaF2⁻ + OH", "ωB97M-V": 1.24, "PBE0-D3(BJ)": 1.27, "r²SCAN-D4": 1.3, "B2GP-PLYP-D3(BJ)": 1.41, "CCSD(T)": 1.45}, {"member": "e⁻ + InF2(OH) → InF2⁻ + OH", "ωB97M-V": 0.23, "PBE0-D3(BJ)": 0.17, "r²SCAN-D4": 0.21, "B2GP-PLYP-D3(BJ)": 0.17, "CCSD(T)": 0.28}, {"member": "e⁻ + SiF2(OH) → SiF2⁻ + OH", "ωB97M-V": 2.99, "PBE0-D3(BJ)": 3.0, "r²SCAN-D4": 3.14, "B2GP-PLYP-D3(BJ)": 3.16, "CCSD(T)": 3.15}, {"member": "e⁻ + GeF2(OH) → GeF2⁻ + OH", "ωB97M-V": 1.12, "PBE0-D3(BJ)": 1.11, "r²SCAN-D4": 1.19, "B2GP-PLYP-D3(BJ)": 1.21, "CCSD(T)": 1.23}, {"member": "e⁻ + SnF2(OH) → SnF2⁻ + OH", "ωB97M-V": 0.5, "PBE0-D3(BJ)": 0.46, "r²SCAN-D4": 0.56, "B2GP-PLYP-D3(BJ)": 0.47, "CCSD(T)": 0.53}], "agreement": {"margin": 0.05, "all methods": {"on_each_member's_sign": {"agree": 13, "disagree": 1}, "on_each_pair's_order": {"agree": 84, "disagree": 6, "too_close_to_tell": 1}}, "PBE0-D3(BJ) against ωB97M-V": {"on_each_member's_sign": {"agree": 13, "disagree": 0, "too_close_to_tell": 1}, "on_each_pair's_order": {"agree": 87, "disagree": 3, "too_close_to_tell": 1}, "mean_difference": 0.065, "mean_absolute_difference_as_percent_of_the_mean_size": 6.1, "mean_absolute_difference_in_changes_between_members_as_percent_of_their_mean_size": 7.3}, "r²SCAN-D4 against ωB97M-V": {"on_each_member's_sign": {"agree": 13, "disagree": 1}, "on_each_pair's_order": {"agree": 85, "disagree": 6}, "mean_difference": 0.231, "mean_absolute_difference_as_percent_of_the_mean_size": 13.0, "mean_absolute_difference_in_changes_between_members_as_percent_of_their_mean_size": 12.0}, "B2GP-PLYP-D3(BJ) against ωB97M-V": {"on_each_member's_sign": {"agree": 14, "disagree": 0}, "on_each_pair's_order": {"agree": 89, "disagree": 1, "too_close_to_tell": 1}, "mean_difference": 0.0657, "mean_absolute_difference_as_percent_of_the_mean_size": 5.0, "mean_absolute_difference_in_changes_between_members_as_percent_of_their_mean_size": 4.8}, "CCSD(T) against ωB97M-V": {"on_each_member's_sign": {"agree": 14, "disagree": 0}, "on_each_pair's_order": {"agree": 87, "disagree": 3, "too_close_to_tell": 1}, "mean_difference": 0.0614, "mean_absolute_difference_as_percent_of_the_mean_size": 5.2, "mean_absolute_difference_in_changes_between_members_as_percent_of_their_mean_size": 6.5}}}]}